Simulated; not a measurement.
{"formula": "InNbO4", "space_group": "Pnc2", "property": "infrared spectrum", "method": {"name": "r²SCAN, from the harmonic vibrations at Γ and the Born charges", "program": "dft", "known_error": "In our tests of r²SCAN on 200 measured infrared and Raman lines of 41 crystals, half of the frequencies were within 1.6% and nine in ten within 7%, soft ones worst, but no intensity was compared with a measurement."}, "notes": ["By symmetry, the optical modes are 8A2, seen in Raman spectra alone; and 7A1 + 9B1 + 9B2, seen in both Raman and infrared spectra.", "Only a few kinds of bond are examined in naming a mode's motion, so it may also stretch others.", "The lines are at their harmonic, transverse frequencies. Stability away from Γ wasn't calculated. Intensities are areas, averaged over directions and for a mole of the formula as it's written. A relative one has the largest as 100, and is null where symmetry forbids the line. Brackets give the direction of the field that is absorbed. Only the main shares of the kinetic energy are given.", "The remaining notes are on the crystal's structure and ground state.", "In a wide-gap oxide of Ti, V, Nb, Ta, Mo or W, the gap in r²SCAN is typically 0 to 15% below the measured edge of absorption, by our tests."], "caution": "Some of these results are doubtful; see the notes after them.", "structure": {"cell": {"a": 5.2, "b": 4.831, "c": 5.808}, "sites": [["In", "2a", 0, 0, 0], ["Nb", "2b", 0.5, 0, 0.3729], ["O", "4c", 0.1947, 0.2097, 0.2873], ["O", "4c", 0.3434, 0.7424, 0.5695]], "relaxed_in": "r²SCAN", "starting_structure": "a guess, made by putting other elements into a known structure and scaling its cell"}, "values": {"infrared_active_lines": 25, "strongest_line_cm-1": 510, "its_intensity_km_per_mol": 1478, "total_intensity_km_per_mol": 7485, "highest_polar_longitudinal_frequency_cm-1": 809, "lines": [{"frequency_cm-1": 128, "symmetry": "B1 (∥ a)", "relative_intensity": 0, "raman_active": true, "kinetic_energy": "In 67%, Nb 24%"}, {"frequency_cm-1": 134, "symmetry": "A1 (∥ c)", "relative_intensity": 0, "raman_active": true, "kinetic_energy": "In 45%, Nb 42%"}, {"frequency_cm-1": 144, "symmetry": "B2 (∥ b)", "relative_intensity": 16, "raman_active": true, "kinetic_energy": "In 64%, O 27%"}, {"frequency_cm-1": 165, "symmetry": "B2 (∥ b)", "relative_intensity": 9, "raman_active": true, "kinetic_energy": "In 56%, O 28%, Nb 16%"}, {"frequency_cm-1": 176, "symmetry": "B1 (∥ a)", "relative_intensity": 8, "raman_active": true, "kinetic_energy": "O 72%, Nb 18%"}, {"frequency_cm-1": 188, "symmetry": "A2", "relative_intensity": null, "raman_active": true, "kinetic_energy": "In 84%"}, {"frequency_cm-1": 191, "symmetry": "B1 (∥ a)", "relative_intensity": 0, "raman_active": true, "kinetic_energy": "O 71%, In 21%"}, {"frequency_cm-1": 211, "symmetry": "B2 (∥ b)", "relative_intensity": 7, "raman_active": true, "kinetic_energy": "Nb 60%, O 20%, In 20%"}, {"frequency_cm-1": 228, "symmetry": "B2 (∥ b)", "relative_intensity": 10, "raman_active": true, "kinetic_energy": "Nb 51%, O 42%"}, {"frequency_cm-1": 230, "symmetry": "A2", "relative_intensity": null, "raman_active": true, "kinetic_energy": "Nb 61%, O 25%"}, {"frequency_cm-1": 245, "symmetry": "A1 (∥ c)", "relative_intensity": 18, "raman_active": true, "kinetic_energy": "O 93%"}, {"frequency_cm-1": 260, "symmetry": "B1 (∥ a)", "relative_intensity": 25, "raman_active": true, "kinetic_energy": "O 62%, Nb 27%"}, {"frequency_cm-1": 302, "symmetry": "B1 (∥ a)", "relative_intensity": 11, "raman_active": true, "kinetic_energy": "In 39%, O 34%, Nb 27%"}, {"frequency_cm-1": 303, "symmetry": "A1 (∥ c)", "relative_intensity": 22, "raman_active": true, "kinetic_energy": "O 85%, Nb 15%"}, {"frequency_cm-1": 304, "symmetry": "A2", "relative_intensity": null, "raman_active": true, "kinetic_energy": "O 92%"}, {"frequency_cm-1": 305, "symmetry": "B2 (∥ b)", "relative_intensity": 0, "raman_active": true, "kinetic_energy": "O 88%"}, {"frequency_cm-1": 365, "symmetry": "A2", "relative_intensity": null, "raman_active": true, "kinetic_energy": "O 95%"}, {"frequency_cm-1": 386, "symmetry": "B1 (∥ a)", "relative_intensity": 4, "raman_active": true, "kinetic_energy": "O 92%"}, {"frequency_cm-1": 395, "symmetry": "B1 (∥ a)", "relative_intensity": 9, "raman_active": true, "kinetic_energy": "O 71%, Nb 22%"}, {"frequency_cm-1": 411, "symmetry": "A1 (∥ c)", "relative_intensity": 0, "raman_active": true, "kinetic_energy": "O 100%"}, {"frequency_cm-1": 423, "symmetry": "B2 (∥ b)", "relative_intensity": 0, "raman_active": true, "kinetic_energy": "O 96%"}, {"frequency_cm-1": 429, "symmetry": "A2", "relative_intensity": null, "raman_active": true, "kinetic_energy": "O 97%"}, {"frequency_cm-1": 456, "symmetry": "A1 (∥ c)", "relative_intensity": 56, "raman_active": true, "kinetic_energy": "O 92%"}, {"frequency_cm-1": 466, "symmetry": "B2 (∥ b)", "relative_intensity": 38, "raman_active": true, "kinetic_energy": "O 88%", "motion": "stretches Nb–O"}, {"frequency_cm-1": 510, "symmetry": "B2 (∥ b)", "relative_intensity": 100, "raman_active": true, "kinetic_energy": "O 91%"}, {"frequency_cm-1": 549, "symmetry": "B1 (∥ a)", "relative_intensity": 95, "raman_active": true, "kinetic_energy": "O 82%, Nb 18%", "motion": "stretches Nb–O"}, {"frequency_cm-1": 555, "symmetry": "A2", "relative_intensity": null, "raman_active": true, "kinetic_energy": "O 100%"}, {"frequency_cm-1": 594, "symmetry": "A1 (∥ c)", "relative_intensity": 34, "raman_active": true, "kinetic_energy": "O 95%", "motion": "stretches Nb–O"}, {"frequency_cm-1": 626, "symmetry": "A2", "relative_intensity": null, "raman_active": true, "kinetic_energy": "O 90%", "motion": "stretches Nb–O"}, {"frequency_cm-1": 628, "symmetry": "B2 (∥ b)", "relative_intensity": 21, "raman_active": true, "kinetic_energy": "O 95%", "motion": "stretches Nb–O"}, {"frequency_cm-1": 700, "symmetry": "B1 (∥ a)", "relative_intensity": 11, "raman_active": true, "kinetic_energy": "O 83%, Nb 17%", "motion": "stretches Nb–O"}, {"frequency_cm-1": 731, "symmetry": "A1 (∥ c)", "relative_intensity": 9, "raman_active": true, "kinetic_energy": "O 100%", "motion": "stretches Nb–O"}, {"frequency_cm-1": 837, "symmetry": "A2", "relative_intensity": null, "raman_active": true, "kinetic_energy": "O 97%", "motion": "stretches Nb–O"}]}, "ground_state": {"method": "r²SCAN", "program": "dft", "energy_above_hull_meV_per_atom": 24, "magnetic_order": "none"}, "notes_on_the_results": {"notes": ["The second strongest line, at 549 cm⁻¹, is 95% as strong as the strongest, so a small error could make them change places.", "The Born charges, as means over directions and each element's atoms, are 3.82 for In, 6.19 for Nb and −2.50 for O. A line's dipole needn't follow from the mean Born charges, since their principal values run from −4.71 to −1.18 for O.", "The remaining notes are on the crystal's structure and ground state.", "The crystal lies 24 meV per atom above another structure of this formula, a measured one (COD 1524100) in space group P2/c."]}, "run_times": {"this_property": ["r²SCAN DFPT Γ-point phonons, permittivity and Born charges with their ground state (12 atoms, 72 k-points, further k-points of its own for the field's response): 25 s on 16 vCPUs (AMD EPYC)."]}}